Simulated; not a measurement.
{"material": "amorphous Ge₁₈Te₈₂", "family": "selector and phase-change alloys", "design": {"base": "Te", "second": "Ge", "second_percent": 18, "third": null, "third_percent": 0, "fourth": null, "fourth_percent": 0}, "nominal_atomic_percent": {"Ge": 18.0, "Te": 82.0}, "method": "One cell of this glass, which learned potentials quenched from the melt and DFT then relaxed. One cell's values scatter about the glass's. The melts were cooled under a load, which was chosen to bring six trial glasses near their measured densities. So fast a quench leaves more disorder than a real glass has, and the composition may really crystallise or unmix. VASP then calculated the cells in r²SCAN+rVV10 at one k-point, without spin. A cell counts as relaxed if no force is over 0.15 eV/Å. A learned potential proposes how the ions follow a strain or a field, and directions in which it slides are pinned. That can leave one cell's modulus a fifth too high. The moduli are Voigt's averages, an upper bound. Neighbours are counted within 0.4 Å of the sum of their covalent radii but not across four-membered rings, and their means are over the atoms. The mean bond length averages each kind of bond's median. The formation energy is from the elements' crystals and molecules, whose runs had their own cutoff and k-meshes, with no correction. The electrons' responses are plain r²SCAN's. The spectrum is of independent electrons on a finer mesh, with the empty bands raised by HSE06's shift. Tauc's line is fitted where α is 100,000 to 400,000 per cm. The index is at 1550 nm, from that spectrum alone. The index leaves out the defects' absorption, below the Tauc gap or under 0.25 eV in r²SCAN. A nearly gapless cell's index can be a fifth from the others'.", "check_against_measurements": {"summary": "Against measurements on chalcogenide films and glasses, this method's mean error, and its root-mean-square error in a change, were: density 3% low and 4% (32 cases, and 1 with no value); Young's modulus 14% low and 20% (32 cases); index 7% high and 11% (18 cases); dielectric constant κ 4% high and 24% (8 cases, and 2 with no value); Tauc gap 22% low and 29% (27 cases). Over amorphous materials of all sorts, they were 1% high and 2% for 50 bond lengths, and 1% high and 13% for 53 coordination numbers. Between like materials the Tauc gap did no better than predicting no change. There were too few cases to judge dielectric constant κ. No formation energy or thermal conductivity was compared.", "properties": {"density": {"bar": "met", "least_change_taken_as_resolved": "10%"}, "Young's modulus": {"bar": "missed, with an error in a change of 20%, against a bar of 13% and 44% for predicting no change", "least_change_taken_as_resolved": "22%"}, "refractive index": {"bar": "missed, with an error in a change of 11%, against a bar of 3.5% and 22% for predicting no change", "least_change_taken_as_resolved": "13%"}, "mean bond length": {"bar": "missed, with an error in a change of 2.7% among films, against a bar of 2% and 22% for predicting no change", "least_change_taken_as_resolved": "4%"}, "mean coordination number": {"bar": "missed, with an error in a change of 13% (15% among films), against a bar of 10% and 69% for predicting no change", "least_change_taken_as_resolved": "17%"}}, "failed": {"Tauc gap, between like materials": "an error in a change of 29%, against a bar of 9% and 24% for predicting no change"}}, "atoms_in_the_cell": {"Ge": 18, "Te": 82}, "density_g_per_cm3": 5.397, "youngs_modulus_gpa": 20.356, "mean_coordination": 2.46, "mean_bond_length_angstrom": 2.711, "formation_energy_ev_per_atom": 0.082, "refractive_index": 4.194, "tauc_gap_ev": 0.676, "bulk_modulus_gpa": 15.96, "shear_modulus_gpa": 7.906, "hse06_gap_between_levels_at_gamma_ev": 0.37, "failures": ["It gave no response to a field. Its gap in r²SCAN is under 0.25 eV, which is too narrow for a finite field."], "structure_from_the_learned_potential": {"cubic_cell_side_angstrom": 15.267, "positions_angstrom": {"Ge": [[5.031, 14.969, 8.09], [4.206, 8.325, 1.273], [10.613, 5.063, 12.719], [2.305, 13.179, 9.734], [4.106, 5.564, 6.343], [13.933, 9.736, 5.003], [1.129, 5.249, 12.388], [10.232, 2.113, 3.472], [8.589, 15.212, 6.716], [11.933, 10.621, 1.03], [8.553, 0.44, 13.859], [0.988, 6.846, 8.69], [10.221, 6.255, 5.382], [9.865, 10.198, 3.893], [11.8, 13.365, 7.964], [1.718, 14.545, 6.202], [0.378, 3.407, 10.979], [6.416, 8.711, 8.471]], "Te": [[10.208, 14.471, 10.846], [5.622, 13.077, 6.356], [9.716, 7.769, 9.463], [6.461, 10.4, 10.436], [12.527, 11.884, 14.11], [9.047, 7.198, 12.792], [8.385, 12.225, 14.784], [6.944, 14.846, 4.74], [6.528, 6.089, 12.684], [13.318, 2.646, 11.712], [11.517, 4.437, 3.588], [1.683, 10.086, 4.268], [13.477, 7.253, 8.136], [4.222, 10.135, 3.176], [7.514, 2.705, 13.057], [12.818, 4.237, 7.788], [4.644, 14.018, 10.448], [15.004, 0.801, 13.985], [13.044, 13.135, 5.685], [11.499, 0.586, 1.735], [10.355, 7.838, 2.824], [10.109, 4.982, 7.762], [14.527, 13.965, 12.269], [9.501, 3.259, 11.236], [8.628, 8.903, 7.022], [1.51, 5.401, 2.985], [1.948, 10.946, 10.952], [2.838, 1.103, 7.647], [5.734, 7.321, 5.353], [12.082, 8.564, 11.822], [10.359, 12.191, 2.354], [13.582, 7.093, 5.342], [4.424, 2.254, 14.951], [11.526, 10.44, 5.924], [9.206, 12.915, 7.825], [2.564, 14.359, 3.766], [9.197, 10.337, 10.657], [1.867, 11.21, 15.134], [5.968, 11.759, 0.798], [4.061, 14.852, 14.335], [2.009, 8.425, 15.201], [4.308, 9.114, 7.102], [7.391, 3.57, 6.209], [0.693, 4.151, 8.499], [11.309, 4.238, 15.113], [0.618, 12.409, 3.123], [14.05, 9.753, 2.247], [14.47, 10.085, 8.379], [0.418, 4.642, 14.863], [0.876, 7.576, 11.318], [12.054, 0.439, 9.106], [2.058, 12.242, 7.342], [8.091, 15.159, 1.111], [7.445, 10.375, 4.683], [4.004, 5.301, 8.979], [1.687, 6.329, 5.633], [10.648, 1.337, 6.007], [7.417, 13.68, 12.606], [0.535, 15.107, 10.051], [4.605, 2.294, 2.469], [6.949, 5.858, 0.292], [1.91, 2.642, 3.263], [3.677, 11.464, 13.064], [12.805, 5.784, 11.521], [4.46, 5.746, 1.616], [2.447, 1.894, 11.413], [7.882, 5.42, 4.146], [6.637, 6.213, 9.382], [1.607, 14.627, 0.278], [13.631, 2.758, 4.694], [12.664, 11.618, 9.785], [13.356, 6.042, 0.097], [6.552, 8.942, 0.37], [10.492, 8.628, 0.18], [14.564, 0.26, 6.344], [4.784, 3.162, 5.529], [14.076, 1.603, 2.148], [8.003, 2.521, 2.147], [11.096, 0.089, 13.366], [14.129, 9.769, 13.3], [3.603, 4.467, 12.313], [7.116, 1.227, 8.523]]}}, "structure_relaxed_by_dft": {"cubic_cell_side_angstrom": 15.356, "positions_angstrom": {"Ge": [[5.045, 15.051, 7.983], [4.304, 8.616, 1.352], [10.625, 5.14, 12.746], [2.359, 13.181, 9.735], [4.104, 5.731, 6.422], [13.936, 9.626, 5.277], [1.257, 4.978, 12.545], [10.317, 2.089, 3.373], [8.601, 15.313, 6.633], [12.164, 10.527, 1.124], [8.655, 0.456, 13.876], [0.791, 6.918, 8.902], [10.441, 6.056, 5.129], [9.815, 10.314, 3.98], [11.803, 13.392, 7.987], [1.724, 14.453, 6.074], [0.341, 3.35, 10.972], [6.48, 8.825, 8.682]], "Te": [[10.218, 14.52, 10.826], [5.73, 13.085, 6.33], [9.828, 8.021, 9.548], [6.605, 10.331, 10.79], [12.91, 11.931, 14.427], [8.971, 7.207, 13.041], [8.471, 12.292, 14.7], [6.896, 14.953, 4.691], [6.435, 6.143, 12.656], [13.303, 2.781, 11.633], [11.754, 4.358, 3.432], [1.76, 10.059, 4.225], [13.374, 7.153, 8.407], [4.275, 10.475, 3.242], [7.649, 2.765, 13.133], [12.862, 4.179, 7.797], [4.686, 14.16, 10.391], [14.983, 0.809, 13.951], [13.088, 13.03, 5.738], [11.549, 0.44, 1.717], [9.937, 7.942, 2.851], [10.218, 4.943, 7.615], [14.684, 13.912, 12.394], [9.54, 3.343, 11.211], [8.622, 8.982, 7.154], [1.482, 5.85, 3.181], [2.224, 10.977, 11.05], [2.785, 1.002, 7.447], [5.64, 7.557, 5.424], [12.054, 8.732, 12.53], [10.479, 12.123, 2.29], [13.489, 6.984, 5.544], [4.405, 2.83, 14.984], [11.485, 10.413, 6.058], [9.173, 13.016, 7.807], [2.526, 14.158, 3.65], [9.383, 10.559, 10.624], [2.045, 11.61, 15.196], [6.05, 11.907, 0.62], [3.986, 0.188, 14.369], [2.072, 8.846, 0.045], [4.354, 9.239, 7.27], [7.493, 3.64, 6.325], [0.763, 4.228, 8.562], [11.445, 4.185, 15.073], [0.482, 12.258, 3.001], [14.152, 9.586, 2.472], [14.415, 9.986, 8.539], [0.573, 4.357, 15.016], [1.026, 7.373, 11.585], [12.158, 0.38, 9.096], [1.981, 12.2, 7.359], [8.147, 15.246, 1.052], [7.378, 10.556, 4.66], [4.105, 5.358, 9.063], [1.595, 6.5, 5.887], [10.724, 1.255, 5.88], [7.49, 13.8, 12.566], [0.393, 15.003, 10.038], [4.468, 2.586, 2.695], [6.836, 5.985, 0.223], [1.807, 3.097, 3.331], [3.924, 11.736, 13.146], [12.868, 5.978, 11.677], [4.45, 6.003, 1.682], [2.275, 1.584, 11.278], [7.928, 5.402, 4.156], [6.724, 6.263, 9.484], [1.602, 15.258, 0.38], [13.742, 2.534, 4.766], [12.636, 11.654, 9.862], [13.613, 5.838, 0.092], [6.632, 9.063, 0.274], [11.029, 8.341, 0.205], [14.652, 0.083, 6.313], [4.812, 3.287, 5.572], [14.069, 1.563, 2.152], [8.042, 2.503, 2.158], [11.179, 0.053, 13.33], [14.457, 9.844, 13.412], [3.737, 4.046, 12.244], [7.138, 1.22, 8.497]]}}, "run_times": ["melt and quench on a learned NEP in LAMMPS, and an anneal on PET-MAD-S 1.6, 6 runs (100 atoms): 797 to 1,268 s each on 4 vCPUs (AMD EPYC).", "r²SCAN+rVV10 relaxation in VASP, 6 runs (100 atoms): 1,145 to 1,983 s each on 16 vCPUs (AMD EPYC, Intel Xeon).", "a step, with no result, 4 runs: 60 to 135 s each on 16 vCPUs (AMD EPYC, Intel Xeon).", "r²SCAN+rVV10 elastic constants in VASP, 6 runs (100 atoms): 953 to 1,528 s each on 16 vCPUs (AMD EPYC, Intel Xeon).", "HSE06 levels in VASP, 4 runs (100 atoms): 175 to 320 s each on 16 vCPUs (AMD EPYC, Intel Xeon).", "r²SCAN optical spectrum in VASP, 4 runs (100 atoms): 408 to 884 s each on 16 vCPUs (AMD EPYC, Intel Xeon)."]}